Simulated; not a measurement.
{"formula": "Cs2Au2PaTe4", "space_group": "C2/m", "property": "band gap", "method": {"name": "HSE06, without phonons or spin–orbit coupling", "program": "dft", "known_error": "We have no test on such magnets, and in our tests on four magnetic dioxides of actinides HSE06 missed the measured gap by 0.3 eV on average."}, "notes": ["Whether the gap is direct is judged in the zone of the magnetic cell, which is twice as large as the crystal's primitive cell and folds its bands.", "Spin–orbit coupling, which is left out, splits a partly filled f shell, and may change this gap markedly.", "The remaining notes are on the crystal's structure and ground state.", "Few compounds of Pa have been made, so a missing competing phase is likelier than usual.", "A partly filled 5f shell has several states in r²SCAN, and a calculation can end in one that is up to 0.1 eV per atom above the lowest, with another gap and another ranking of the magnetic orders.", "r²SCAN+rVV10 can choose the wrong magnetic order, or give one to a crystal that really has none."], "caution": "The crystal's structure or ground state is in some doubt; see the notes after the results.", "structure": {"cell": {"a": 18.987, "b": 4.603, "c": 8.26, "beta": 112.92}, "sites": [["Cs", "4i", 0.1461, 0, 0.6176], ["Au", "4i", 0.3734, 0, 0.7896], ["Pa", "2a", 0, 0, 0], ["Te", "4i", 0.1832, 0, 0.144], ["Te", "4i", 0.4912, 0, 0.2506]], "relaxed_in": "r²SCAN+rVV10", "starting_structure": "a calculated one from the Alexandria database"}, "values": {"band_gap_eV": 1.49, "gap_type": "indirect", "least_direct_gap_eV": 1.53, "band_gap_with_spin_orbit_eV": null}, "ground_state": {"method": "r²SCAN+rVV10", "program": "dft", "energy_above_hull_meV_per_atom": 18, "band_gap_eV": 0.76, "band_gap_with_spin_orbit_eV": 0.62, "magnetic_order": "antiferromagnetic", "kind_of_order_is_decided_in_this_method": false}, "notes_on_the_results": {"notes": ["HSE06 was started in more than one way, since it can stay in whichever state of an open shell it begins with.", "The run that is given began from a filling of the orbitals that a search in PBEsol+U had found, with a U on the d or f orbitals in its semilocal first stage alone.", "It ends 0.3 meV per atom below the state that HSE06 reaches from r²SCAN+rVV10's moments alone, on the same structure.", "Another state of the electrons lies only 0.3 meV per atom above this one in HSE06, and has other magnetic moments and a gap of about 1.3 eV, so the result hangs on a very small difference in energy.", "HSE06 with spin–orbit coupling isn't set up here for magnets. The change that the coupling makes in r²SCAN+rVV10 would leave a gap of 1.34 eV, but what it does to this partly filled shell there needn't hold in HSE06.", "The remaining notes are on the crystal's structure and ground state.", "The ground state's moments on protactinium are the spins alone, without the orbital moments that spin–orbit coupling brings. The real moments on protactinium, and their order, may be quite different, or they may vanish.", "The ground state's band edges weren't searched for again with spin–orbit coupling, so its gap with that may be too wide.", "The magnetic order is undecided, since the states that were compared may fill their orbitals differently."]}, "run_times": {"this_property": ["HSE06 single point with band energies, 2 runs (18 atoms, 18 k-points, bands at 8 k-points, spin-polarised): 18 to 49 min each on 32 vCPUs (Intel Xeon).", "PBEsol+U single point, 2 runs (18 atoms, 8 k-points, spin-polarised): 33 s to 14 min each on 4 vCPUs (Intel Xeon).", "PBEsol+U search for the lowest filling of the orbitals (18 atoms, 8 k-points, spin-polarised, light settings): 10 min on 4 vCPUs (Intel Xeon).", "Together these used 38 vCPU-hours."]}}